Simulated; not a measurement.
{"formula": "BiP", "space_group": "C2/m", "property": "electric field gradients and quadrupole couplings", "method": {"name": "r²SCAN+rVV10", "program": "dft", "known_error": "In our tests on 74 crystals, 83 quadrupole couplings of various elements lay typically 10% from the measured ones, and within 25% four times in five, though small ones can be far off."}, "notes": ["The gradients are for atoms at rest. Vzz is the tensor's principal value of largest size. A coupling is the size of eQVzz/h, for the isotope's tabulated quadrupole moment Q (Stone, IAEA, INDC(NDS)-0833, 2021, and for Bi arXiv:2503.19488). The gradients are calculated with harder PAW data than usual, which can change the gradients at elements other than Bi by about a tenth.", "Spin–orbit coupling is left out, which can move the gradients at and beside Bi. In our tests it moved some heavy elements' by next to nothing, and Bi's in Bi₂Se₃ by over half."], "caution": "Some of these results are doubtful; see the notes after them.", "structure": {"cell": {"a": 12.719, "b": 3.267, "c": 5.579, "beta": 104.54}, "sites": [["Bi", "4i", 0.1203, 0, 0.4568], ["P", "4i", 0.1901, 0, 0.9692]], "relaxed_in": "r²SCAN+rVV10", "starting_structure": "a calculated one from the Alexandria database"}, "values": {"sites": {"Bi": {"Vzz_1e21_V_per_m2": 48.7, "asymmetry": 0.17, "Vzz_axis": "along c", "isotope": "209Bi", "quadrupole_coupling_size_MHz": 497, "highest_NQR_line_MHz": 82.6}, "P": {"Vzz_1e21_V_per_m2": 4.13, "asymmetry": 0.8}}}, "ground_state": {"method": "r²SCAN+rVV10", "program": "dft", "energy_above_hull_meV_per_atom": 77, "magnetic_order": "none"}, "notes_on_the_results": {"notes": ["By Löwdin's projections, Bi's p orbital along the axis of Vzz holds 0.84 electrons, and the two across it 1.07 each on average. These counts move charge from anions to cations, so they compare only between sites with like neighbours, and to about 0.03 electron. In our tests such counts followed large changes of a gradient, but not always those of about 10%.", "At P, a coarser mesh of k-points may change the gradient by up to a quarter, or by 0.04 × 10²¹ V/m² where it is small.", "Where the asymmetry is near 1, Vzz's sign and axis say little.", "The remaining notes are on the crystal's structure and ground state.", "The crystal's relaxation began in space group P-1 with 4 atoms in the primitive cell, and ended within 0.03 Å of the higher symmetry of space group C2/m.", "Another structure of this formula, one built by analogy with a form of BiSb, in space group R3m, lies 15 meV per atom below the crystal."]}, "run_times": {"this_property": ["r²SCAN+rVV10 single point with electric field gradients, 2 runs (4 atoms, 800 eV cutoff): 90 s (3,696 k-points) and 3.8 min (9,240 k-points) on 16 vCPUs (Intel Xeon).", "r²SCAN+rVV10 single point (4 atoms, 2,160 k-points): 36 s on 16 vCPUs (Intel Xeon).", "Together these used 94 vCPU-minutes."]}}